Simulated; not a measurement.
{"property": "the formation energy and dipole of a step, from a vicinal face", "crystal": "NiSi₂, in the fluorite structure", "terrace": "(111)", "step": "the open step along [11-2]", "vicinal_face": "(597)", "PBEsol_sizes_ang": {"terraces' width": 13.34, "step's period": 6.6, "step's height": 3.11}, "series": ["The open step along [11-2] on NiSi₂(111), by the terraces' width", "The open step along [11-2] between (111) terraces, on the (597) faces of fluorite crystals, by the crystal"], "method": "Plane-wave PAW DFT in VASP 6.6.1, in r²SCAN+rVV10, PBEsol, RPBE and LDA, with the datasets Si and Ni (made for PBE), a cutoff of 400 eV and 0.3 eV of first-order Methfessel–Paxton smearing, from which the energies are extrapolated to none. In rVV10, b is 11.95. PBEsol relaxed the atoms, keeping their symmetry, until no force passed 0.009 eV/Å, with rough real-space projectors and 9 k-points in the whole zone. Each method's energy is a single point on that structure, stretched to the method's own bulk lattice, on 44 k-points in PBEsol and as dense a mesh in the others. Each slab's energy includes a small correction for the truncation of its Ewald sum. The runs have no spin. There is no spin–orbit, zero-point or thermal term. No reconstruction was tried, though some real faces and edges have one.", "definitions": "A vicinal face is a regular staircase of terraces and steps, each one layer high. The step's energy is the face's energy less that of its terraces, for each period or length of step, so it includes the steps' interaction at this spacing. The terraces' part is read from a straight line through the energies of relaxed flat slabs of 3 to 8 layers, whose single points have 841 k-points, at as many Ni atoms for the area projected on the terrace. That fit, and the mean that gives the terrace's work function, weight the thicker slabs more. A layer is the three atomic planes Si–Ni–Si, and the terrace ends in a whole one. The edge can end at different rows of atoms, and 3 such endings are given, from the lowest in PBEsol up. Each is the one that lacks fewest neighbours for its composition, of those in which each of the layer's planes ends in a whole row. Compositions that are off by 1.5 atoms or more in each period weren't tried, nor edges with a singly bonded atom. No edge with partly filled rows or swapped atoms was tried. An edge with more or less Si has an energy that depends on the chemical potentials. It's given midway between the limits that the pure elements set at 0 K, and at each limit, though other compounds may narrow that range. The dipole is the fall in the work function from the flat terrace's, times the face's area for each period of step and the vacuum's permittivity, and is positive with its positive end outward. Each slab was cut from the bulk crystal with a centre of inversion, so that its two faces are alike, and no atom is held. Lengths are in Å, and atoms are listed from the outermost in. Neighbours are those within 2.80 Å as cut. An atom's move and the mean change in its distances to them are from the slab as cut. Its d centre is the mean energy of its filled d states, relative to the Fermi level.", "known_errors": "This method missed our check against 13 measured step energies, some of which are free energies at high temperature. r²SCAN+rVV10's median error was 17% (PBEsol 11%, LDA 14%, RPBE 41%), within our mark of 20%, but only 61% of clearly different pairs came in the right order, where we asked for 80%. Its eight values on Cu, Ag, Pt and Pb were all within 20%, and two on TiN(100) within 31%. On Nb(110) it was five times the measured value, whose surface probably held oxygen. Its dipoles were 28% under the measured one on Cu(111), and 76% under on Pt(111). In PBEsol tests, steps' energies on Cu(111), Cu(100), Ru(0001), Mo(110) and Ir(111) stayed within ±1.5% in slabs 16 to 24 Å thick. Al's were up to 17% higher at 18 Å than at 24 Å with a denser k-mesh and wider smearing, and their dipoles were up to 3.5 times as large, or of the other sign. From 24 to 36 Å, four of Al's then stayed within ±3%, though their dipoles still moved by 10 to 28%. One on Ir(110) varied by ±9% from 18 to 30 Å, one on Pb(100) by ±10% from 18 to 24 Å, and one on Pb(111) by ±13% from 18 to 36 Å. On wide terraces of Cu and Ag, a k-mesh 1.7 times as dense each way moved them by 1 to 3%. Relaxing in each method moved those on Cu, Ru, Mo and TiN(100) by at most 0.5%. None of 13 steps found a lower structure when shaken in a cell twice as long.", "endings": [{"ending": "the first, in which the atom with fewest neighbours is Si, with 5, and each period has no excess of either element", "step_energy_meV_per_period": {"r²SCAN+rVV10": 1066, "PBEsol": 1109, "RPBE": 844, "LDA": 1163}, "step_energy_meV_per_ang": {"r²SCAN+rVV10": 161.9, "PBEsol": 168.0, "RPBE": 125.8, "LDA": 177.0}, "agreement": "The methods agree on its sign, and their range is 31% of their mean.", "changes_in_PBEsol's_energy_per_period_in_numerical_checks": {"a slab about 13 Å thick in place of 18": "-6 meV (1%)", "a k-mesh about 1.25 times as coarse each way": "+7 meV (1%)", "the two flat slabs of the nearest thicknesses in place of the line through all": "-53 meV (5%)"}, "trial_with_spin": "In r²SCAN+rVV10, on the relaxation's k-mesh and begun with 1 μB on each transition-metal atom, the thinner slab kept no moment over 0.05 μB.", "vicinal_face's_surface_energy_J_per_m2": {"r²SCAN+rVV10": 1.51, "PBEsol": 1.39, "RPBE": 1.016, "LDA": 1.457}, "vicinal_face's_work_function_eV": {"r²SCAN+rVV10": 4.87, "PBEsol": 4.77, "RPBE": 4.63, "LDA": 4.92}, "step_dipole_debye_per_period": {"r²SCAN+rVV10": -0.454, "PBEsol": -0.469, "RPBE": -0.371, "LDA": -0.514}, "change_in_PBEsol's_dipole_on_the_thinner_slab": "-0.061 debye (13%)", "in_PBEsol": {"missing_neighbours_per_period_beyond_the_terraces'": 4.0, "fall_in_the_step's_energy_by_relaxation_meV_per_period": 436, "slab": {"face": "(597)", "atoms": {"Si": 80, "Ni": 40}, "thickness_in_the_terrace's_layers": 5.7, "cell_ang": [[6.603, 0.0, 0.0], [1.101, 13.702, 0.0], [0.0, 0.0, 29.5]], "upper_face's_atoms_that_lack_neighbours": ["Si at 1.66 6.84 23.33; 6 neighbours; moved by +0.01 +0.07 -0.19; bonds -2.1%", "Ni at 2.69 8.87 23.00; 5 neighbours; moved by -0.06 +0.07 -0.20; bonds -2.9%; d centre -2.51 eV", "Si at 4.95 4.98 22.95; 6 neighbours; moved by +0.00 +0.07 -0.14; bonds -2.0%", "Si at 3.78 10.88 22.79; 5 neighbours; moved by -0.07 +0.06 -0.08; bonds -2.7%", "Ni at 6.08 6.96 22.62; 6 neighbours; moved by +0.03 +0.02 -0.14; bonds -2.0%; d centre -2.93 eV", "Si at 1.65 3.05 22.55; 6 neighbours; moved by +0.00 +0.00 -0.11; bonds -2.1%", "Si at 7.11 9.04 22.38; 7 neighbours; moved by -0.04 +0.07 -0.06; bonds -1.3%", "Ni at 2.74 5.05 22.26; 7 neighbours; moved by -0.01 -0.03 -0.07; bonds -0.8%; d centre -3.22 eV", "Si at 4.94 1.16 22.16; 6 neighbours; moved by -0.01 -0.03 -0.06; bonds -1.6%", "Si at 3.87 7.16 22.09; 9 neighbours; moved by +0.02 +0.04 +0.08; bonds -0.1%", "Ni at 6.04 3.20 21.87; 7 neighbours; moved by -0.02 -0.02 -0.02; bonds -0.7%; d centre -3.24 eV", "Si at 2.78 12.91 21.84; 7 neighbours; moved by +0.03 -0.13 +0.05; bonds -0.3%", "Si at 6.00 11.12 21.55; 8 neighbours; moved by -0.06 -0.07 +0.20; bonds +1.5%", "Ni at 2.73 1.30 21.46; 7 neighbours; moved by -0.02 -0.07 +0.00; bonds -0.5%; d centre -3.21 eV", "Ni at 7.13 13.13 21.07; 7 neighbours; moved by -0.02 -0.08 +0.04; bonds +0.0%; d centre -3.17 eV"]}}}, {"ending": "the second, in which the atom with fewest neighbours is Si, with 5, and each period has 1 more Si atom than the crystal and its terraces would have", "step_energy_meV_per_period": {"r²SCAN+rVV10": 1259, "PBEsol": 1174, "RPBE": 1033, "LDA": 1214}, "step_energy_meV_per_ang": {"r²SCAN+rVV10": 191.2, "PBEsol": 177.9, "RPBE": 154.1, "LDA": 184.9}, "agreement": "The methods agree on its sign, and their range is 19% of their mean.", "step_energy_at_the_Ni-rich_limit_meV_per_period": {"r²SCAN+rVV10": 1531, "PBEsol": 1513, "RPBE": 1267, "LDA": 1559}, "step_energy_at_the_Si-rich_limit_meV_per_period": {"r²SCAN+rVV10": 988, "PBEsol": 836, "RPBE": 799, "LDA": 869}, "changes_in_PBEsol's_energy_per_period_in_numerical_checks": {"a slab about 13 Å thick in place of 18": "-17 meV (1%)", "a k-mesh about 1.25 times as coarse each way": "-1 meV (0%)", "the two flat slabs of the nearest thicknesses in place of the line through all": "-53 meV (4%)"}, "trial_with_spin": "In r²SCAN+rVV10, on the relaxation's k-mesh and begun with 1 μB on each transition-metal atom, the thinner slab kept no moment over 0.05 μB.", "vicinal_face's_surface_energy_J_per_m2": {"r²SCAN+rVV10": 1.545, "PBEsol": 1.402, "RPBE": 1.048, "LDA": 1.466}, "vicinal_face's_work_function_eV": {"r²SCAN+rVV10": 4.79, "PBEsol": 4.68, "RPBE": 4.58, "LDA": 4.82}, "step_dipole_debye_per_period": {"r²SCAN+rVV10": -0.27, "PBEsol": -0.27, "RPBE": -0.237, "LDA": -0.283}, "change_in_PBEsol's_dipole_on_the_thinner_slab": "-0.059 debye (22%)", "in_PBEsol": {"missing_neighbours_per_period_beyond_the_terraces'": 4.0, "fall_in_the_step's_energy_by_relaxation_meV_per_period": 372, "slab": {"face": "(597)", "atoms": {"Si": 82, "Ni": 40}, "thickness_in_the_terrace's_layers": 5.7, "cell_ang": [[6.603, 0.0, 0.0], [1.101, 13.702, 0.0], [0.0, 0.0, 30.4]], "upper_face's_atoms_that_lack_neighbours": ["Si at 4.97 8.69 24.17; 5 neighbours; moved by +0.02 +0.08 -0.24; bonds -2.8%", "Si at 1.66 6.87 23.80; 6 neighbours; moved by +0.01 +0.11 -0.17; bonds -1.6%", "Ni at 2.79 8.87 23.47; 6 neighbours; moved by +0.04 +0.08 -0.17; bonds -1.5%; d centre -2.91 eV", "Si at 4.95 4.95 23.41; 6 neighbours; moved by -0.01 +0.04 -0.13; bonds -2.2%", "Si at 3.86 10.94 23.19; 6 neighbours; moved by +0.00 +0.11 -0.13; bonds -2.6%", "Ni at 6.06 6.93 23.11; 7 neighbours; moved by +0.00 -0.01 -0.10; bonds -0.9%; d centre -3.24 eV", "Si at 1.65 3.05 23.00; 6 neighbours; moved by +0.00 +0.00 -0.10; bonds -1.9%", "Si at 7.13 9.08 22.99; 8 neighbours; moved by -0.02 +0.10 +0.10; bonds +0.1%", "Ni at 2.74 5.08 22.74; 7 neighbours; moved by -0.01 +0.00 -0.04; bonds -0.8%; d centre -3.31 eV", "Si at 4.94 1.16 22.62; 6 neighbours; moved by -0.01 -0.03 -0.05; bonds -1.5%", "Ni at 6.03 3.20 22.34; 7 neighbours; moved by -0.02 -0.03 -0.01; bonds -0.8%; d centre -3.28 eV", "Si at 2.78 12.94 22.26; 7 neighbours; moved by +0.03 -0.10 +0.02; bonds -0.6%", "Si at 5.99 11.16 21.97; 8 neighbours; moved by -0.07 -0.03 +0.17; bonds +0.9%", "Ni at 2.73 1.32 21.91; 7 neighbours; moved by -0.02 -0.05 -0.01; bonds -0.5%; d centre -3.27 eV", "Ni at 7.15 13.14 21.51; 7 neighbours; moved by +0.00 -0.07 +0.03; bonds -0.1%; d centre -3.22 eV"]}}}, {"ending": "the third, in which the atom with fewest neighbours is Ni, with 4, and each period has 1 fewer Si atom than the crystal and its terraces would have", "step_energy_meV_per_period": {"r²SCAN+rVV10": 1340, "PBEsol": 1384, "RPBE": 945, "LDA": 1467}, "step_energy_meV_per_ang": {"r²SCAN+rVV10": 203.6, "PBEsol": 209.6, "RPBE": 141.0, "LDA": 223.3}, "agreement": "The methods agree on its sign, and their range is 41% of their mean.", "step_energy_at_the_Ni-rich_limit_meV_per_period": {"r²SCAN+rVV10": 1069, "PBEsol": 1046, "RPBE": 711, "LDA": 1122}, "step_energy_at_the_Si-rich_limit_meV_per_period": {"r²SCAN+rVV10": 1612, "PBEsol": 1722, "RPBE": 1180, "LDA": 1812}, "changes_in_PBEsol's_energy_per_period_in_numerical_checks": {"a slab about 13 Å thick in place of 18": "-57 meV (4%)", "a k-mesh about 1.25 times as coarse each way": "+3 meV (0%)", "the two flat slabs of the nearest thicknesses in place of the line through all": "-61 meV (4%)"}, "trial_with_spin": "In r²SCAN+rVV10, on the relaxation's k-mesh and begun with 1 μB on each transition-metal atom, the thinner slab kept no moment over 0.05 μB.", "vicinal_face's_surface_energy_J_per_m2": {"r²SCAN+rVV10": 1.559, "PBEsol": 1.439, "RPBE": 1.033, "LDA": 1.511}, "vicinal_face's_work_function_eV": {"r²SCAN+rVV10": 4.67, "PBEsol": 4.59, "RPBE": 4.46, "LDA": 4.74}, "step_dipole_debye_per_period": {"r²SCAN+rVV10": 0.011, "PBEsol": -0.036, "RPBE": 0.061, "LDA": -0.101}, "change_in_PBEsol's_dipole_on_the_thinner_slab": "-0.049 debye (136%)", "in_PBEsol": {"missing_neighbours_per_period_beyond_the_terraces'": 4.0, "fall_in_the_step's_energy_by_relaxation_meV_per_period": 366, "slab": {"face": "(597)", "atoms": {"Ni": 41, "Si": 80}, "thickness_in_the_terrace's_layers": 5.9, "cell_ang": [[6.603, 0.0, 0.0], [1.101, 13.702, 0.0], [0.0, 0.0, 30.0]], "upper_face's_atoms_that_lack_neighbours": ["Si at 3.28 7.67 23.83; 6 neighbours; moved by -0.02 -0.02 -0.16; bonds -1.9%", "Ni at 4.21 9.64 23.47; 4 neighbours; moved by -0.20 -0.08 -0.20; bonds -4.8%; d centre -2.32 eV", "Si at 6.60 5.92 23.41; 6 neighbours; moved by -0.01 +0.09 -0.15; bonds -2.0%", "Ni at 1.12 7.90 23.09; 6 neighbours; moved by +0.02 +0.03 -0.13; bonds -1.9%; d centre -2.92 eV", "Si at 3.29 4.01 22.98; 6 neighbours; moved by -0.01 +0.03 -0.14; bonds -2.4%", "Si at 2.09 10.02 22.82; 7 neighbours; moved by -0.11 +0.12 -0.08; bonds -0.8%", "Ni at 4.39 5.98 22.71; 7 neighbours; moved by -0.01 -0.03 -0.09; bonds -1.2%; d centre -3.29 eV", "Si at 6.59 2.13 22.57; 6 neighbours; moved by -0.01 +0.01 -0.11; bonds -2.1%", "Si at 5.51 8.07 22.54; 9 neighbours; moved by +0.01 +0.03 +0.07; bonds -0.3%", "Ni at 1.08 4.16 22.31; 7 neighbours; moved by -0.02 +0.00 -0.05; bonds -0.9%; d centre -3.32 eV", "Si at 3.30 0.25 22.18; 6 neighbours; moved by +0.00 -0.01 -0.07; bonds -1.6%", "Ni at 4.39 2.28 21.90; 7 neighbours; moved by -0.02 -0.02 -0.03; bonds -1.1%; d centre -3.32 eV", "Si at 1.11 12.04 21.85; 7 neighbours; moved by +0.01 -0.07 +0.03; bonds -0.5%", "Ni at 1.08 0.41 21.49; 7 neighbours; moved by -0.02 -0.03 -0.01; bonds -0.7%; d centre -3.30 eV", "Si at 4.36 10.28 21.37; 9 neighbours; moved by -0.04 +0.03 -0.01; bonds -0.4%", "Ni at 5.51 12.27 21.04; 7 neighbours; moved by +0.01 -0.02 -0.02; bonds -0.7%; d centre -3.29 eV"]}}}], "terrace's_surface_energy_J_per_m2": {"r²SCAN+rVV10": 1.356, "PBEsol": 1.226, "RPBE": 0.894, "LDA": 1.282}, "terrace's_work_function_eV": {"r²SCAN+rVV10": 4.68, "PBEsol": 4.57, "RPBE": 4.48, "LDA": 4.7}, "crystal's_formation_energy_eV_per_formula_unit": {"r²SCAN+rVV10": -1.09, "PBEsol": -1.35, "RPBE": -0.94, "LDA": -1.38}, "bulk_lattices_ang": {"r²SCAN+rVV10": {"a": 5.376}, "PBEsol": {"a": 5.392}, "RPBE": {"a": 5.476}, "LDA": {"a": 5.363}}, "doubts": ["Some of these results are doubtful; see the notes after them."], "notes_on_the_results": {"doubts": ["Of the third ending: The thinner slab moves PBEsol's dipole of -0.036 debye by 0.049, so the dipoles are only rough."]}, "run_times": ["r²SCAN+rVV10 fit of a bulk lattice, in VASP, 3 runs (1 to 3 atoms): 257 to 470 s each on 16 vCPUs (AMD EPYC).", "PBEsol fit of a bulk lattice, in VASP, 3 runs (1 to 3 atoms): 43 to 123 s each on 16 vCPUs (AMD EPYC).", "RPBE fit of a bulk lattice, in VASP, 3 runs (1 to 3 atoms): 58 to 82 s each on 16 vCPUs (AMD EPYC, Intel Xeon).", "LDA fit of a bulk lattice, in VASP, 3 runs (1 to 3 atoms): 60 to 122 s each on 16 vCPUs (AMD EPYC, Intel Xeon).", "PBEsol relaxation of a slab, in VASP, 6 runs (87 to 122 atoms): 1,493 to 5,649 s each on 32 vCPUs (AMD EPYC).", "r²SCAN+rVV10 single point of a slab, in VASP, 6 runs (87 to 122 atoms): 779 to 21,785 s each on 32 vCPUs (AMD EPYC, Intel Xeon).", "PBEsol relaxation of a slab, in VASP, 6 runs (9 to 24 atoms): 129 to 945 s each on 16 vCPUs (AMD EPYC).", "r²SCAN+rVV10 single point of a slab, in VASP, 7 runs (9 to 24 atoms): 321 to 1,868 s each on 16 vCPUs (AMD EPYC, Intel Xeon).", "PBEsol single point of a slab, in VASP, 9 runs (87 to 122 atoms): 3,188 to 8,412 s each on 32 vCPUs (AMD EPYC, Intel Xeon).", "PBEsol single point of a slab, in VASP, 6 runs (9 to 24 atoms): 83 to 506 s each on 16 vCPUs (AMD EPYC, Intel Xeon).", "RPBE single point of a slab, in VASP, 3 runs (120 to 122 atoms): 8,175 to 9,281 s each on 32 vCPUs (AMD EPYC, Intel Xeon).", "RPBE single point of a slab, in VASP, 6 runs (9 to 24 atoms): 113 to 579 s each on 16 vCPUs (AMD EPYC, Intel Xeon).", "LDA single point of a slab, in VASP, 3 runs (120 to 122 atoms): 6,190 to 8,164 s each on 32 vCPUs (AMD EPYC, Intel Xeon).", "LDA single point of a slab, in VASP, 6 runs (9 to 24 atoms): 104 to 566 s each on 16 vCPUs (AMD EPYC)."]}